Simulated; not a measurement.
{"formula": "Ba2MgRhO6", "space_group": "Fm-3m", "property": "electric field gradients and quadrupole couplings", "method": {"name": "r²SCAN", "program": "dft", "known_error": "In our tests on 74 crystals, none a known magnet or with a U, 83 quadrupole couplings lay typically 10% from the measured ones, but small ones can be far off, and in four salts with nearly degenerate d orbitals Fe's Mössbauer splittings were mostly 1.6 to 3 times too large."}, "notes": ["The gradients are for atoms at rest. Vzz is the tensor's principal value of largest size. A coupling is the size of eQVzz/h, for the isotope's tabulated quadrupole moment Q (Stone, IAEA, INDC(NDS)-0833, 2021).", "The gradients are those of the magnetic state, whose order, uneven filling of the orbitals or slight distortion can give a site a gradient or an asymmetry that the structure's symmetry forbids. Where it makes a site's atoms differ, the largest is given. An NQR line leaves out the hyperfine field of that order, which would split it.", "The remaining notes are on the crystal's structure and ground state.", "r²SCAN can choose the wrong magnetic order, or give one to a crystal that really has none."], "caution": "The crystal's structure or ground state is in some doubt; see the notes after the results.", "structure": {"cell": {"a": 8.064}, "sites": [["Ba", "8c", 0.25, 0.25, 0.25], ["Mg", "4a", 0, 0, 0], ["Rh", "4b", 0.5, 0.5, 0.5], ["O", "24e", 0.2598, 0, 0]], "relaxed_in": "r²SCAN", "starting_structure": "a calculated one from the Alexandria database"}, "values": {"sites": {"Ba": {"Vzz_1e21_V_per_m2": 0.71, "asymmetry": 0.0, "isotope": "137Ba", "quadrupole_coupling_size_MHz": 4.05, "highest_NQR_line_MHz": 2.03}, "Mg": {"Vzz_1e21_V_per_m2": 0.0}, "Rh": {"Vzz_1e21_V_per_m2": -0.015, "asymmetry": 0.0}, "O": {"Vzz_1e21_V_per_m2": 8.54, "asymmetry": 0.0, "Vzz_axis": "along ⟨100⟩ (along its bonds to Mg and Rh)", "isotope": "17O", "quadrupole_coupling_size_MHz": 5.29, "highest_NQR_line_MHz": 1.59}}}, "ground_state": {"method": "r²SCAN", "program": "dft", "energy_above_hull_meV_per_atom": 0, "magnetic_order": "antiferromagnetic"}, "notes_on_the_results": {"notes": ["Among the atoms of O, Vzz lies along 3 different directions.", "By Löwdin's projections, O's p orbital along the axis of Vzz holds 1.55 electrons, and the two across it 1.70 each on average. These counts move charge from anions to cations, so they compare only between sites with like neighbours, and to about 0.03 electron. In our tests an imbalance of under 0.2 electron followed the gradient poorly.", "The remaining notes are on the crystal's structure and ground state.", "Without a U, the gap in r²SCAN of a compound with moments on an open d shell can be several times too narrow.", "The ground state leaves out spin–orbit coupling, which is strong on Rh, and can change or remove the moments, and with them the order and any gap."]}, "run_times": {"this_property": ["r²SCAN single point with electric field gradients (20 atoms, 150 k-points, spin-polarised): 20 s on 16 vCPUs (Intel Xeon).", "r²SCAN single point (20 atoms, 150 k-points, spin-polarised): 51 s on 16 vCPUs (Intel Xeon).", "Together these used 19 vCPU-minutes."]}}